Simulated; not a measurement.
{"formula": "RbCaScBr6", "space_group": "P-31c", "property": "relaxed structure and formation energy", "method": {"name": "r²SCAN+rVV10", "program": "dft"}, "notes": ["A learned potential took the relaxation's first steps, and DFT finished it. No distortion of lower symmetry was looked for, except any that an order of spins or orbitals brings, so the crystal may be unstable against one.", "The hull is built from a list of measured and predicted phases of these elements, in the same method. Most of those were relaxed by a learned potential and then loosely by DFT, which in a few left the potential's cell as it was.", "In our tests the cohesive energies of 22 transition metals missed by 0.4 eV per atom on average, and a compound carries its elements' errors in proportion.", "The formation energy is relative to bcc Rb, fcc Ca, hcp Sc (ferromagnetic in r²SCAN+rVV10, unlike the real metal; the moments lower that metal by about 40 meV per Sc atom) and solid Br₂.", "Our list of phases has no other structure of this formula, so none was compared.", "The gap of a halide in r²SCAN+rVV10 is typically 25 to 35% too narrow, by our tests."], "structure": {"cell": {"a": 7.219, "c": 14.288}, "sites": [["Rb", "2b", 0, 0, 0], ["Ca", "2c", "1/3", "2/3", 0.25], ["Sc", "2d", "2/3", "1/3", 0.25], ["Br", "12i", 0.0228, 0.3848, 0.6401]], "relaxed_in": "r²SCAN+rVV10", "before_relaxation": {"source": "a calculated one from the Alexandria database", "space_group": "P-31c", "cell": {"a": 7.314, "c": 15.051}, "sites": [["Rb", "2b", 0, 0, 0], ["Ca", "2c", "1/3", "2/3", 0.25], ["Sc", "2d", "2/3", "1/3", 0.25], ["Br", "12i", 0.0239, 0.3848, 0.6454]]}}, "values": {"formation_energy_eV_per_atom": -2.078, "energy_above_hull_meV_per_atom": 23, "cohesive_energy_eV_per_atom": 3.87, "band_gap_eV": 3.9, "gap_is_direct": true, "least_direct_gap_eV": 3.9, "density_g_per_cm3": 3.35, "volume_Å3_per_atom": 35.82, "magnetic_order": "none", "dimensions_of_bonding": 3, "is_polar": false, "nearest_neighbours_Å": {"Sc–Br": 2.66, "Ca–Br": 2.87, "Rb–Br": 3.36}, "neighbours": {"Rb": "6 Br at 3.36 Å [RbBr₆ octahedron]", "Ca": "6 Br at 2.87 Å [CaBr₆ octahedron, angles 78 to 97°]", "Sc": "6 Br at 2.66 Å [ScBr₆ octahedron, angles 86 to 97°]", "Br": "1 Sc at 2.66 Å, 1 Ca at 2.87 Å and 1 Rb at 3.36 Å"}, "lowest_mixture_of_other_formulas": [{"formula": "RbCaBr3", "space_group": "Cmcm", "share_of_atoms": 0.556, "formation_energy_eV_per_atom": -2.219, "structure_is_by_analogy": true}, {"formula": "ScBr3", "space_group": "R-3", "share_of_atoms": 0.444, "formation_energy_eV_per_atom": -1.954, "structure_is_by_analogy": true}], "energy_above_that_mixture_meV_per_atom": 23}, "notes_on_the_results": {"notes": ["Through its 6 Br, Ca shares edges with 3 Sc. Through its 6 Br, Sc shares edges with 3 Ca. That count leaves out Rb.", "No moments survive from a start with parallel spins.", "The band gap is direct, at M. The valence bands are as high at a point near k = (0.39, 0, 0), to within 0.01 eV. The conduction bands are as low at Γ, to within 0.01 eV. Here k is in the reciprocal axes of the conventional cell."], "on_the_method": {"known_error": "On compounds with a large volume per atom in our tests, it missed measured formation enthalpies by 0.06 eV per atom and volumes by 1.7% on average. Its competing phases and elements may have used any of our builds. Put on one zero, their energies agreed within 0.13 meV per atom in nine of ten, but about one magnetic run in fifty ended in another state."}}, "run_times": {"relaxation_and_ground_state": ["The learned potential PET-MAD, first guess at the structure, which DFT may not use (18 atoms): 11 s on 4 vCPUs (AMD EPYC).", "r²SCAN+rVV10 single point (18 atoms, 32 k-points, spin-polarised): 14 s on 16 vCPUs (Intel Xeon).", "r²SCAN+rVV10 relaxation, 2 runs (18 atoms): 13 s (75 k-points, 2 steps) and 26 s (32 k-points, 8 steps) on 16 vCPUs (Intel Xeon).", "r²SCAN+rVV10 single point with band energies, 2 runs (18 atoms, 32 k-points): 12 s (bands at 29 k-points) and 15 s (bands at 22 k-points) on 16 vCPUs (Intel Xeon).", "Together these used 22 vCPU-minutes."]}}